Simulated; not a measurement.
{"formula": "CuSO4·5H2O", "space_group": "P-1", "property": "relaxed structure and ground state", "method": {"name": "r²SCAN", "program": "VASP 6.6.1", "in_general": "The crystal is relaxed with density functional theory in VASP, a plane-wave PAW code, using r²SCAN, a meta-GGA functional, with spin. DFT starts from a learned potential's guess (PET-MAD or PET-OMat) where that lies near the starting structure, and from the starting structure too where the guess goes far. A few collinear magnetic orders are tried wherever a moment survives, and the relaxation keeps the starting symmetry unless such an order lowers it. All this is at 0 K, for perfectly ordered crystals, without zero-point energy, spin–orbit coupling, a Hubbard U or long-range dispersion forces. VASP gives the energies, forces and stresses, and our own optimiser moves the atoms and the cell, with the stress corrected for the finite cutoff."}, "values": {"volume_Å3_per_atom": 8.49, "density_g_per_cm3": 2.33, "formation_energy_eV_per_atom": -1.11, "cohesive_energy_eV_per_atom": 3.75, "band_gap_eV": 1.58, "least_direct_gap_eV": 1.6, "magnetic_order": "ferromagnetic", "net_spin_moment_μB_per_formula_unit": 1.0, "largest_atomic_spin_moment_μB": 0.76}, "structure": {"cell": {"a": 5.956, "b": 6.024, "c": 10.683, "alpha": 77.43, "beta": 82.29, "gamma": 72.85}, "sites": [["Cu", "1a", 0, 0, 0], ["Cu", "1g", 0, 0.5, 0.5], ["H", "2i", 0.0666, 0.2013, 0.7039], ["H", "2i", 0.1229, 0.3061, 0.0937], ["H", "2i", 0.1578, 0.6415, 0.8826], ["H", "2i", 0.2314, 0.7838, 0.5103], ["H", "2i", 0.2434, 0.6058, 0.6445], ["H", "2i", 0.3087, 0.8962, 0.3067], ["H", "2i", 0.3199, 0.1734, 0.6268], ["H", "2i", 0.3406, 0.0932, 0.3714], ["H", "2i", 0.3341, 0.1862, 0.8727], ["H", "2i", 0.4233, 0.8998, 0.8875], ["S", "2i", 0.3834, 0.5052, 0.2167], ["O", "2i", 0.0163, 0.7311, 0.9276], ["O", "2i", 0.142, 0.6912, 0.5747], ["O", "2i", 0.1486, 0.2096, 0.6183], ["O", "2i", 0.2159, 0.7429, 0.188], ["O", "2i", 0.2872, 0.0383, 0.8954], ["O", "2i", 0.3366, 0.3918, 0.3507], ["O", "2i", 0.3684, 0.3558, 0.1267], ["O", "2i", 0.3781, 0.9208, 0.3783], ["O", "2i", 0.3722, 0.4667, 0.7985]], "relaxed_in": "r²SCAN", "starting_structure": "a calculated one from the Materials Project", "before_relaxation": {"space_group": "P-1", "cell": {"a": 5.971, "b": 6.057, "c": 10.837, "alpha": 77.61, "beta": 82.36, "gamma": 72.98}, "sites": [["Cu", "1a", 0, 0, 0], ["Cu", "1g", 0, 0.5, 0.5], ["H", "2i", 0.0646, 0.2029, 0.7028], ["H", "2i", 0.1204, 0.3038, 0.0991], ["H", "2i", 0.1644, 0.6391, 0.8808], ["H", "2i", 0.2358, 0.7827, 0.5094], ["H", "2i", 0.2543, 0.6005, 0.6419], ["H", "2i", 0.3062, 0.9056, 0.3048], ["H", "2i", 0.3226, 0.1673, 0.6273], ["H", "2i", 0.3368, 0.1042, 0.3695], ["H", "2i", 0.3431, 0.1832, 0.8766], ["H", "2i", 0.4307, 0.8949, 0.8927], ["S", "2i", 0.3771, 0.5081, 0.215], ["O", "2i", 0.0192, 0.7419, 0.9169], ["O", "2i", 0.1484, 0.6884, 0.5745], ["O", "2i", 0.1497, 0.2063, 0.6179], ["O", "2i", 0.2046, 0.7436, 0.1898], ["O", "2i", 0.2965, 0.0344, 0.9039], ["O", "2i", 0.3361, 0.3913, 0.3482], ["O", "2i", 0.3619, 0.3593, 0.1246], ["O", "2i", 0.3739, 0.93, 0.3772], ["O", "2i", 0.3785, 0.4588, 0.8023]]}}, "measured": ["Measured at an unlisted temperature: a = 5.986 Å, b = 6.141 Å, c = 10.736 Å, α = 77.33°, β = 82.27° and γ = 72.57° (Bacon and Titterton, Zeitschrift für Kristallographie, 1975; COD 9008253). The relaxed volume is 2.7% smaller. In the measured cell, the relaxed fractional coordinates put every atom within 0.14 Å of its measured place."], "notes_on_the_results": {"notes": ["Relaxed CuSO₄·5H₂O: space group P-1, 42 atoms in the primitive cell, 8.49 Å³ per atom, 2.33 g/cm³", "Neighbours: Cu1 and Cu2 have 6 O (4 at 1.91 to 1.97 and 2 at 2.41 to 2.50 Å) [CuO₆ octahedron, uneven bonds, angles 86 to 94°]. H1, H5, H6, H8 and H9 have 1 O at 0.97 to 0.98 Å, and face 1 O at 1.76 to 1.94 Å (O–H···O 151 to 168°). H2, H3, H4, H7 and H10 have 1 O at 0.98 to 0.99 Å, and face 1 O at 1.67 to 1.74 Å (O–H···O 170 to 177°). S has 4 O (1 at 1.47, 2 at 1.48 and 1 at 1.50 Å). O1, O2, O3 and O5 have 2 H at 0.98 to 0.99 Å (108 to 111° apart) and 1 Cu at 1.91 to 1.97 Å. O4 and O6 have 1 S at 1.47 to 1.48 Å and 1 Cu at 2.41 to 2.50 Å (S–O–Cu 130 to 137°). O7 and O9 have 1 S at 1.48 to 1.50 Å. O8 has 2 H at 0.97 and 0.98 Å (106° apart).", "The strongest bonds, judged by their lengths, form chains and separate H₂O groups, and the shortest contact between those is H–O at 1.67 Å. That joins two of one kind of part, and not parts of different kinds. Between atoms other than H it is O–O at 2.66 Å.", "DFT ends in this structure both from the starting structure and from a learned potential's guess.", "Formation energy: −1.110 eV per atom, from fcc Cu (space group Fm-3m), H₂ molecules, orthorhombic S₈ (space group Fddd) and O₂ molecules.", "Magnetism: undecided, since a doubled cell would be over our limit of 80 atoms, and so spins that are one cell apart couldn't be opposed, as in Cu–Cu pairs at 5.96 Å and Cu–Cu pairs at 6.02 Å. The results here are for the lowest order that was found without doubling the cell, which is ferromagnetic, with a net moment of 1.00 μB per formula unit (μ₀M = 0.065 T). There too, the lowest states are too close to rank with confidence. The moments within atomic spheres, whose radii are about 0.4 of each atom's shortest bond and so grow with it, are Cu1 0.76, Cu2 0.74, O2 0.03 μB.", "This is the lowest state found from three collinear starts. On the structure relaxed from parallel spins, rougher runs with fewer k-points give the states these energies in meV per Cu, by the share of Cu1–Cu2 pairs that are opposed: parallel, 0; all at 5.53 Å, +0.1; no moments, +639. With each relaxed and with the full k-points, the best other state lies 0.1 meV per Cu higher. In the list, the state at +639 is a metal.", "Band gap (r²SCAN): 1.58 eV, indirect, from the zone-boundary point k = (0, 0.5, 0.5) to the zone-boundary point k = (0.5, 0, 0). Both edges belong to the minority spin. The least direct gap within one spin is 1.60 eV, at the zone-boundary point k = (0.5, 0, 0). Here k is in the reciprocal axes of the conventional cell."]}, "run_times": {"this_calculation": ["The learned potential PET-MAD, first guess at the structure, which DFT may not use (42 atoms): 33 s on 4 vCPUs (AMD EPYC).", "VASP, r²SCAN single point, 4 runs (42 atoms, 18 k-points, spin-polarised, light settings): 3.5 to 8.1 min each on 16 vCPUs, summing to 20 min.", "VASP, r²SCAN single point (42 atoms, 18 k-points, light settings): 34 min on 4 vCPUs (AMD EPYC).", "The learned potential PET-OMat, finite-difference Hessian to precondition DFT's relaxation, 4 runs (42 atoms): 18 to 29 s each on 4 vCPUs (Intel Xeon), summing to 94 s.", "VASP, r²SCAN relaxation, 2 runs (42 atoms, spin-polarised): 23 min (12 k-points, 11 steps) and 31 min (18 k-points, 9 steps) on 16 vCPUs.", "VASP, r²SCAN relaxation, 2 runs (42 atoms, 60 k-points, spin-polarised, 3 steps): 23 to 27 min each on 32 vCPUs (AMD EPYC).", "VASP, r²SCAN single point with band energies (42 atoms, 60 k-points, bands at 174 k-points, spin-polarised): 37 min on 32 vCPUs (AMD EPYC).", "Together these used 68 vCPU-hours."]}}